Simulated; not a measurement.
{"formula": "ZrAuAl", "space_group": "F-43m", "property": "band gap under pressure", "method": {"name": "r²SCAN, from cells of slightly less and more volume with the shape and atoms relaxed, at 0 K", "program": "dft", "known_error": "In our tests of r²SCAN on nine mostly stiff crystals without moments, the gap's dE/d ln V was on average 1.0 eV from the measured one and its dE/dP 7 meV per GPa, though a soft crystal's error per GPa can be many times that."}, "notes": ["The slopes leave out spin–orbit coupling, which can change them.", "The remaining notes are on the crystal's structure and ground state.", "In an intermetallic compound, boride, carbide or silicide of a transition metal, the gap in r²SCAN can be too wide as well as too narrow.", "With spin–orbit coupling a gap in r²SCAN is usually too narrow, so it needn't be nearer the real one than the gap without."], "caution": "Some of these results are doubtful; see the notes after them.", "structure": {"cell": {"a": 6.292}, "sites": [["Zr", "4a", 0, 0, 0], ["Au", "4c", 0.25, 0.25, 0.25], ["Al", "4b", 0.5, 0.5, 0.5]], "relaxed_in": "r²SCAN", "starting_structure": "a calculated one from the Alexandria database"}, "values": {"gap_slope_with_pressure_meV_per_GPa": 0.8, "gap_slope_with_log_volume_eV": -0.1, "least_direct_gap_slope_with_log_volume_eV": -0.1, "hydrostatic_bulk_modulus_GPa": 128}, "ground_state": {"method": "r²SCAN", "program": "dft", "energy_above_hull_meV_per_atom": 28, "band_gap_eV": 0.74, "band_gap_with_spin_orbit_eV": 0.61, "magnetic_order": "none"}, "notes_on_the_results": {"notes": ["With 2% less and more volume (steps of 0.02 in ln V), and the shape and atoms relaxed, the pressure changes by +2.66 and −2.44 GPa, which is a bulk modulus of 128 GPa.", "The r²SCAN gap changes by +1 meV when squeezed and by −3 meV when stretched, so dE/d ln V is −0.10 eV and dE/dP is 0.8 meV per GPa. The two sides differ, so that slope is rough.", "The gap stays direct, so the least direct gap has nearly the same slope.", "A slope of under 1 eV in the volume is within the method's error, so even its sign is unsure.", "The remaining notes are on the crystal's structure and ground state.", "The crystal lies 28 meV per atom above another structure of this formula, one from Alexandria in space group Pnma."]}, "run_times": {"this_property": ["r²SCAN relaxation in a fixed cell, 3 runs (3 atoms, 9×9×9 k-mesh, 1 step): 7 s each on 4 vCPUs (Intel Xeon), summing to 21 s.", "r²SCAN single point with band energies, 3 runs (3 atoms, 7×7×7 k-mesh, bands at 33 k-points): 7 s each on 4 vCPUs (Intel Xeon), summing to 21 s.", "Together these used 2.8 vCPU-minutes."]}}